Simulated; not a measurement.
{"formula": "Ca3Si2As4", "space_group": "P2_1/c", "property": "infrared spectrum", "method": {"name": "r²SCAN, from the harmonic vibrations at Γ and the Born charges", "program": "dft", "known_error": "In our tests of r²SCAN on 200 measured infrared and Raman lines of 41 crystals, half of the frequencies were within 1.6% and nine in ten within 7%, soft ones worst, but no intensity was compared with a measurement."}, "notes": ["By symmetry, the optical modes are 27Ag + 27Bg, seen in Raman spectra alone; and 26Au + 25Bu, seen in infrared spectra alone.", "Only a few kinds of bond are examined in naming a mode's motion, so it may also stretch others.", "The lines are at their harmonic, transverse frequencies. Stability away from Γ wasn't calculated. Intensities are areas, averaged over directions and for a mole of the formula as it's written. A relative one has the largest as 100, and is null where symmetry forbids the line. Brackets give the direction of the field that is absorbed. Only the main shares of the kinetic energy are given.", "The remaining notes are on the crystal's structure and ground state.", "The gap in r²SCAN is typically 20 to 30% too narrow, by our tests."], "caution": "The crystal's structure or ground state is in some doubt; see the notes after the results.", "structure": {"cell": {"a": 7.284, "b": 17.683, "c": 7.15, "beta": 111.64}, "sites": [["Ca", "4e", 0.2192, 0.1838, 0.0129], ["Ca", "4e", 0.2548, 0.0602, 0.5114], ["Ca", "4e", 0.2612, 0.5594, 0.5027], ["Si", "4e", 0.2121, 0.6295, 0.0297], ["Si", "4e", 0.3153, 0.7402, 0.9202], ["As", "4e", 0.0081, 0.5616, 0.7521], ["As", "4e", 0.0385, 0.687, 0.2228], ["As", "4e", 0.4966, 0.1972, 0.7716], ["As", "4e", 0.4977, 0.5678, 0.2417]], "relaxed_in": "r²SCAN", "starting_structure": "a measured one from the Crystallography Open Database"}, "values": {"infrared_active_lines": 51, "strongest_line_cm-1": 187, "its_intensity_km_per_mol": 545, "total_intensity_km_per_mol": 3217, "highest_polar_longitudinal_frequency_cm-1": 492, "lines": [{"frequency_cm-1": 52, "symmetry": "Ag", "relative_intensity": null, "raman_active": true, "kinetic_energy": "As 66%, Ca 18%, Si 15%"}, {"frequency_cm-1": 55, "symmetry": "Au (∥ b)", "relative_intensity": 0, "raman_active": false, "kinetic_energy": "As 64%, Ca 32%"}, {"frequency_cm-1": 63, "symmetry": "Ag", "relative_intensity": null, "raman_active": true, "kinetic_energy": "As 72%, Si 15%"}, {"frequency_cm-1": 70, "symmetry": "Au (∥ b)", "relative_intensity": 0, "raman_active": false, "kinetic_energy": "As 56%, Ca 38%"}, {"frequency_cm-1": 82, "symmetry": "Bg", "relative_intensity": null, "raman_active": true, "kinetic_energy": "As 69%, Ca 22%"}, {"frequency_cm-1": 85, "symmetry": "Bg", "relative_intensity": null, "raman_active": true, "kinetic_energy": "As 66%, Ca 27%"}, {"frequency_cm-1": 87, "symmetry": "Ag", "relative_intensity": null, "raman_active": true, "kinetic_energy": "As 65%, Ca 29%"}, {"frequency_cm-1": 89, "symmetry": "Bu (⊥ b)", "relative_intensity": 0, "raman_active": false, "kinetic_energy": "As 72%, Ca 22%"}, {"frequency_cm-1": 91, "symmetry": "Bg", "relative_intensity": null, "raman_active": true, "kinetic_energy": "As 69%, Ca 26%"}, {"frequency_cm-1": 92, "symmetry": "Au (∥ b)", "relative_intensity": 0, "raman_active": false, "kinetic_energy": "As 74%, Ca 24%"}, {"frequency_cm-1": 93, "symmetry": "Bu (⊥ b)", "relative_intensity": 2, "raman_active": false, "kinetic_energy": "As 66%, Ca 30%"}, {"frequency_cm-1": 101, "symmetry": "Ag", "relative_intensity": null, "raman_active": true, "kinetic_energy": "As 74%, Ca 24%"}, {"frequency_cm-1": 102, "symmetry": "Bu (⊥ b)", "relative_intensity": 3, "raman_active": false, "kinetic_energy": "As 71%, Ca 22%"}, {"frequency_cm-1": 105, "symmetry": "Ag", "relative_intensity": null, "raman_active": true, "kinetic_energy": "As 61%, Ca 34%"}, {"frequency_cm-1": 109, "symmetry": "Bu (⊥ b)", "relative_intensity": 2, "raman_active": false, "kinetic_energy": "As 66%, Ca 31%"}, {"frequency_cm-1": 110, "symmetry": "Ag", "relative_intensity": null, "raman_active": true, "kinetic_energy": "As 68%, Ca 28%"}, {"frequency_cm-1": 111, "symmetry": "Au (∥ b)", "relative_intensity": 0, "raman_active": false, "kinetic_energy": "As 75%"}, {"frequency_cm-1": 111, "symmetry": "Bg", "relative_intensity": null, "raman_active": true, "kinetic_energy": "As 72%, Ca 16%"}, {"frequency_cm-1": 112, "symmetry": "Bg", "relative_intensity": null, "raman_active": true, "kinetic_energy": "As 75%, Ca 16%"}, {"frequency_cm-1": 118, "symmetry": "Bg", "relative_intensity": null, "raman_active": true, "kinetic_energy": "As 67%, Ca 31%"}, {"frequency_cm-1": 119, "symmetry": "Bu (⊥ b)", "relative_intensity": 2, "raman_active": false, "kinetic_energy": "As 83%"}, {"frequency_cm-1": 119, "symmetry": "Bg", "relative_intensity": null, "raman_active": true, "kinetic_energy": "As 68%, Ca 24%"}, {"frequency_cm-1": 120, "symmetry": "Au (∥ b)", "relative_intensity": 0, "raman_active": false, "kinetic_energy": "As 58%, Ca 32%"}, {"frequency_cm-1": 122, "symmetry": "Ag", "relative_intensity": null, "raman_active": true, "kinetic_energy": "As 63%, Ca 28%"}, {"frequency_cm-1": 123, "symmetry": "Bu (⊥ b)", "relative_intensity": 0, "raman_active": false, "kinetic_energy": "As 69%, Ca 19%"}, {"frequency_cm-1": 124, "symmetry": "Au (∥ b)", "relative_intensity": 0, "raman_active": false, "kinetic_energy": "As 50%, Ca 47%"}, {"frequency_cm-1": 125, "symmetry": "Bg", "relative_intensity": null, "raman_active": true, "kinetic_energy": "As 56%, Ca 35%"}, {"frequency_cm-1": 127, "symmetry": "Au (∥ b)", "relative_intensity": 0, "raman_active": false, "kinetic_energy": "As 68%, Ca 25%"}, {"frequency_cm-1": 130, "symmetry": "Bu (⊥ b)", "relative_intensity": 10, "raman_active": false, "kinetic_energy": "As 60%, Ca 30%"}, {"frequency_cm-1": 131, "symmetry": "Ag", "relative_intensity": null, "raman_active": true, "kinetic_energy": "Ca 58%, As 38%"}, {"frequency_cm-1": 133, "symmetry": "Ag", "relative_intensity": null, "raman_active": true, "kinetic_energy": "As 57%, Ca 32%"}, {"frequency_cm-1": 135, "symmetry": "Bg", "relative_intensity": null, "raman_active": true, "kinetic_energy": "As 46%, Ca 39%"}, {"frequency_cm-1": 137, "symmetry": "Au (∥ b)", "relative_intensity": 0, "raman_active": false, "kinetic_energy": "As 78%"}, {"frequency_cm-1": 138, "symmetry": "Bu (⊥ b)", "relative_intensity": 20, "raman_active": false, "kinetic_energy": "Ca 52%, As 47%"}, {"frequency_cm-1": 138, "symmetry": "Ag", "relative_intensity": null, "raman_active": true, "kinetic_energy": "As 67%, Ca 21%"}, {"frequency_cm-1": 140, "symmetry": "Bg", "relative_intensity": null, "raman_active": true, "kinetic_energy": "As 87%"}, {"frequency_cm-1": 142, "symmetry": "Ag", "relative_intensity": null, "raman_active": true, "kinetic_energy": "As 75%, Ca 15%"}, {"frequency_cm-1": 142, "symmetry": "Au (∥ b)", "relative_intensity": 0, "raman_active": false, "kinetic_energy": "As 63%, Ca 28%"}, {"frequency_cm-1": 145, "symmetry": "Bg", "relative_intensity": null, "raman_active": true, "kinetic_energy": "Ca 84%"}, {"frequency_cm-1": 145, "symmetry": "Bu (⊥ b)", "relative_intensity": 17, "raman_active": false, "kinetic_energy": "As 54%, Ca 36%"}, {"frequency_cm-1": 147, "symmetry": "Au (∥ b)", "relative_intensity": 2, "raman_active": false, "kinetic_energy": "As 69%, Ca 26%"}, {"frequency_cm-1": 149, "symmetry": "Bu (⊥ b)", "relative_intensity": 8, "raman_active": false, "kinetic_energy": "As 56%, Ca 39%"}, {"frequency_cm-1": 149, "symmetry": "Ag", "relative_intensity": null, "raman_active": true, "kinetic_energy": "As 62%, Ca 31%"}, {"frequency_cm-1": 153, "symmetry": "Bg", "relative_intensity": null, "raman_active": true, "kinetic_energy": "As 56%, Ca 41%"}, {"frequency_cm-1": 153, "symmetry": "Bu (⊥ b)", "relative_intensity": 11, "raman_active": false, "kinetic_energy": "Ca 62%, As 35%"}, {"frequency_cm-1": 156, "symmetry": "Au (∥ b)", "relative_intensity": 2, "raman_active": false, "kinetic_energy": "Ca 51%, As 42%"}, {"frequency_cm-1": 157, "symmetry": "Bg", "relative_intensity": null, "raman_active": true, "kinetic_energy": "Ca 50%, As 44%"}, {"frequency_cm-1": 159, "symmetry": "Ag", "relative_intensity": null, "raman_active": true, "kinetic_energy": "Ca 52%, As 39%"}, {"frequency_cm-1": 161, "symmetry": "Au (∥ b)", "relative_intensity": 3, "raman_active": false, "kinetic_energy": "Ca 67%, As 28%"}, {"frequency_cm-1": 163, "symmetry": "Au (∥ b)", "relative_intensity": 4, "raman_active": false, "kinetic_energy": "Ca 50%, As 43%"}, {"frequency_cm-1": 163, "symmetry": "Bg", "relative_intensity": null, "raman_active": true, "kinetic_energy": "Ca 55%, As 34%"}, {"frequency_cm-1": 164, "symmetry": "Bu (⊥ b)", "relative_intensity": 0, "raman_active": false, "kinetic_energy": "Ca 41%, As 37%, Si 22%"}, {"frequency_cm-1": 166, "symmetry": "Ag", "relative_intensity": null, "raman_active": true, "kinetic_energy": "Ca 50%, As 48%"}, {"frequency_cm-1": 170, "symmetry": "Ag", "relative_intensity": null, "raman_active": true, "kinetic_energy": "Ca 85%"}, {"frequency_cm-1": 171, "symmetry": "Bu (⊥ b)", "relative_intensity": 2, "raman_active": false, "kinetic_energy": "Ca 84%"}, {"frequency_cm-1": 174, "symmetry": "Bg", "relative_intensity": null, "raman_active": true, "kinetic_energy": "Ca 67%, As 30%"}, {"frequency_cm-1": 175, "symmetry": "Au (∥ b)", "relative_intensity": 0, "raman_active": false, "kinetic_energy": "Ca 61%, As 33%"}, {"frequency_cm-1": 187, "symmetry": "Au (∥ b)", "relative_intensity": 100, "raman_active": false, "kinetic_energy": "Ca 70%, As 30%"}, {"frequency_cm-1": 187, "symmetry": "Ag", "relative_intensity": null, "raman_active": true, "kinetic_energy": "Ca 71%, As 25%"}, {"frequency_cm-1": 188, "symmetry": "Bg", "relative_intensity": null, "raman_active": true, "kinetic_energy": "Ca 53%, As 44%"}, {"frequency_cm-1": 193, "symmetry": "Au (∥ b)", "relative_intensity": 0, "raman_active": false, "kinetic_energy": "Ca 55%, As 43%"}, {"frequency_cm-1": 195, "symmetry": "Bu (⊥ b)", "relative_intensity": 17, "raman_active": false, "kinetic_energy": "As 62%, Ca 38%"}, {"frequency_cm-1": 196, "symmetry": "Ag", "relative_intensity": null, "raman_active": true, "kinetic_energy": "Ca 65%, As 34%"}, {"frequency_cm-1": 197, "symmetry": "Bu (⊥ b)", "relative_intensity": 59, "raman_active": false, "kinetic_energy": "Ca 65%, As 35%"}, {"frequency_cm-1": 200, "symmetry": "Bg", "relative_intensity": null, "raman_active": true, "kinetic_energy": "As 70%, Ca 29%"}, {"frequency_cm-1": 201, "symmetry": "Au (∥ b)", "relative_intensity": 5, "raman_active": false, "kinetic_energy": "Ca 64%, As 35%"}, {"frequency_cm-1": 201, "symmetry": "Ag", "relative_intensity": null, "raman_active": true, "kinetic_energy": "Ca 72%, As 27%"}, {"frequency_cm-1": 201, "symmetry": "Bg", "relative_intensity": null, "raman_active": true, "kinetic_energy": "Ca 67%, As 33%"}, {"frequency_cm-1": 202, "symmetry": "Bu (⊥ b)", "relative_intensity": 32, "raman_active": false, "kinetic_energy": "Ca 69%, As 29%"}, {"frequency_cm-1": 205, "symmetry": "Au (∥ b)", "relative_intensity": 2, "raman_active": false, "kinetic_energy": "As 53%, Ca 47%"}, {"frequency_cm-1": 206, "symmetry": "Ag", "relative_intensity": null, "raman_active": true, "kinetic_energy": "As 67%, Ca 30%"}, {"frequency_cm-1": 208, "symmetry": "Bu (⊥ b)", "relative_intensity": 35, "raman_active": false, "kinetic_energy": "Ca 69%, As 31%"}, {"frequency_cm-1": 209, "symmetry": "Bg", "relative_intensity": null, "raman_active": true, "kinetic_energy": "Ca 71%, As 28%"}, {"frequency_cm-1": 210, "symmetry": "Au (∥ b)", "relative_intensity": 6, "raman_active": false, "kinetic_energy": "Ca 68%, As 30%"}, {"frequency_cm-1": 212, "symmetry": "Ag", "relative_intensity": null, "raman_active": true, "kinetic_energy": "Ca 67%, As 32%"}, {"frequency_cm-1": 212, "symmetry": "Bg", "relative_intensity": null, "raman_active": true, "kinetic_energy": "Ca 70%, As 29%"}, {"frequency_cm-1": 215, "symmetry": "Bu (⊥ b)", "relative_intensity": 2, "raman_active": false, "kinetic_energy": "Ca 58%, As 40%"}, {"frequency_cm-1": 219, "symmetry": "Au (∥ b)", "relative_intensity": 1, "raman_active": false, "kinetic_energy": "Ca 51%, As 47%"}, {"frequency_cm-1": 219, "symmetry": "Ag", "relative_intensity": null, "raman_active": true, "kinetic_energy": "Ca 63%, As 36%"}, {"frequency_cm-1": 225, "symmetry": "Bg", "relative_intensity": null, "raman_active": true, "kinetic_energy": "Ca 55%, As 45%"}, {"frequency_cm-1": 228, "symmetry": "Bu (⊥ b)", "relative_intensity": 4, "raman_active": false, "kinetic_energy": "Ca 61%, As 36%"}, {"frequency_cm-1": 250, "symmetry": "Au (∥ b)", "relative_intensity": 9, "raman_active": false, "kinetic_energy": "Si 58%, As 35%"}, {"frequency_cm-1": 251, "symmetry": "Bu (⊥ b)", "relative_intensity": 12, "raman_active": false, "kinetic_energy": "Si 58%, As 38%"}, {"frequency_cm-1": 252, "symmetry": "Ag", "relative_intensity": null, "raman_active": true, "kinetic_energy": "Si 59%, As 35%"}, {"frequency_cm-1": 254, "symmetry": "Bg", "relative_intensity": null, "raman_active": true, "kinetic_energy": "Si 59%, As 36%"}, {"frequency_cm-1": 325, "symmetry": "Ag", "relative_intensity": null, "raman_active": true, "kinetic_energy": "Si 77%, As 22%", "motion": "stretches Si–As"}, {"frequency_cm-1": 325, "symmetry": "Bu (⊥ b)", "relative_intensity": 71, "raman_active": false, "kinetic_energy": "Si 77%, As 22%", "motion": "stretches Si–As"}, {"frequency_cm-1": 335, "symmetry": "Au (∥ b)", "relative_intensity": 38, "raman_active": false, "kinetic_energy": "Si 79%, As 20%", "motion": "stretches Si–As"}, {"frequency_cm-1": 345, "symmetry": "Bu (⊥ b)", "relative_intensity": 12, "raman_active": false, "kinetic_energy": "Si 80%, As 18%", "motion": "stretches Si–As"}, {"frequency_cm-1": 346, "symmetry": "Bg", "relative_intensity": null, "raman_active": true, "kinetic_energy": "Si 77%, As 21%", "motion": "stretches Si–As"}, {"frequency_cm-1": 347, "symmetry": "Ag", "relative_intensity": null, "raman_active": true, "kinetic_energy": "Si 81%, As 16%", "motion": "stretches Si–As"}, {"frequency_cm-1": 365, "symmetry": "Au (∥ b)", "relative_intensity": 1, "raman_active": false, "kinetic_energy": "Si 86%", "motion": "stretches Si–As"}, {"frequency_cm-1": 367, "symmetry": "Bg", "relative_intensity": null, "raman_active": true, "kinetic_energy": "Si 84%", "motion": "stretches Si–As"}, {"frequency_cm-1": 373, "symmetry": "Au (∥ b)", "relative_intensity": 0, "raman_active": false, "kinetic_energy": "Si 87%", "motion": "stretches Si–As"}, {"frequency_cm-1": 375, "symmetry": "Bg", "relative_intensity": null, "raman_active": true, "kinetic_energy": "Si 87%", "motion": "stretches Si–As"}, {"frequency_cm-1": 383, "symmetry": "Ag", "relative_intensity": null, "raman_active": true, "kinetic_energy": "Si 85%", "motion": "stretches Si–As"}, {"frequency_cm-1": 383, "symmetry": "Bu (⊥ b)", "relative_intensity": 54, "raman_active": false, "kinetic_energy": "Si 82%, As 17%", "motion": "stretches Si–As"}, {"frequency_cm-1": 390, "symmetry": "Bg", "relative_intensity": null, "raman_active": true, "kinetic_energy": "Si 82%, As 15%", "motion": "stretches Si–As"}, {"frequency_cm-1": 391, "symmetry": "Bu (⊥ b)", "relative_intensity": 31, "raman_active": false, "kinetic_energy": "Si 83%", "motion": "stretches Si–As"}, {"frequency_cm-1": 392, "symmetry": "Ag", "relative_intensity": null, "raman_active": true, "kinetic_energy": "Si 80%, As 18%", "motion": "stretches Si–As"}, {"frequency_cm-1": 392, "symmetry": "Au (∥ b)", "relative_intensity": 3, "raman_active": false, "kinetic_energy": "Si 83%", "motion": "stretches Si–As"}, {"frequency_cm-1": 478, "symmetry": "Ag", "relative_intensity": null, "raman_active": true, "kinetic_energy": "Si 98%", "motion": "stretches Si–Si"}, {"frequency_cm-1": 479, "symmetry": "Bu (⊥ b)", "relative_intensity": 2, "raman_active": false, "kinetic_energy": "Si 98%", "motion": "stretches Si–Si"}, {"frequency_cm-1": 492, "symmetry": "Bg", "relative_intensity": null, "raman_active": true, "kinetic_energy": "Si 98%", "motion": "stretches Si–Si"}, {"frequency_cm-1": 492, "symmetry": "Au (∥ b)", "relative_intensity": 0, "raman_active": false, "kinetic_energy": "Si 99%", "motion": "stretches Si–Si"}]}, "ground_state": {"method": "r²SCAN", "program": "dft", "energy_above_hull_meV_per_atom": 0, "magnetic_order": "none"}, "notes_on_the_results": {"notes": ["The Born charges, as means over directions and each element's atoms, are 2.39 for Ca, 1.72 for Si and −2.65 for As. A line's dipole needn't follow from the mean Born charges, since their principal values run from 1.66 to 3.10 for Ca, from 0.65 to 2.80 for Si and from −3.74 to −1.67 for As.", "The remaining notes are on the crystal's structure and ground state.", "Learned potentials relaxed some other structures of this formula and put them higher, and DFT didn't calculate them, so one may still be lower."]}, "run_times": {"this_property": ["r²SCAN DFPT Γ-point phonons, permittivity and Born charges with their ground state (36 atoms, 30 k-points, further k-points of its own for the field's response): 15 min on 16 vCPUs (Intel Xeon)."]}}